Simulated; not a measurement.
{"formula": "RbLuSiS4", "space_group": "Pnma", "property": "refractive index and optical absorption", "method": {"name": "r²SCAN+rVV10 by independent particles, moved to HSE06's gap, without excitons, local fields, phonons or spin–orbit coupling", "program": "dft", "known_error": "In our tests on 54 crystals with direct gaps over 1.2 eV, it missed the refractive index measured below the gap by 3% on average, while Abbe numbers were about a quarter too high, and absorption near the edge was often only half the measured."}, "notes": ["The onsets share the error of HSE06's gap. In our tests on 150 semiconductors to which it gave 1 to 4 eV, HSE06 missed the measured gap by 0.3 eV on average, and was up to about 1 eV too narrow in ionic ones.", "Coordinates of k are in the reciprocal axes of the conventional cell.", "The remaining notes are on the crystal's structure and ground state.", "The gap in r²SCAN+rVV10 is typically 20 to 30% too narrow, by our tests."], "values": {"refractive_index_at_long_wavelengths": 2.15, "electronic_permittivity": 4.63, "refractive_index_at_589_nm": 2.22, "refractive_index_at_589_nm_by_polarisation": {"along a": 2.19, "along b": 2.22, "along c": 2.26}, "birefringence_at_long_wavelengths": 0.064, "birefringence_at_589_nm": 0.077, "abbe_number": 22, "onset_of_direct_absorption_at_1_per_μm_eV": 4.13, "onset_above_band_gap_eV": 0.48, "onset_of_direct_absorption_at_10_per_μm_eV": 4.63, "direct_absorption_at_589_nm_per_μm": 0, "efficiency_of_an_ideal_solar_cell_0.5_μm_thick_by_direct_absorption_percent": 0.0}, "structure": {"cell": {"a": 16.811, "b": 6.57, "c": 6.234}, "sites": [["Rb", "4c", 0.2196, 0.25, 0.0161], ["Lu", "4c", 0.4764, 0.25, 0.203], ["Si", "4c", 0.4166, 0.25, 0.7042], ["S", "4c", 0.0356, 0.25, 0.8997], ["S", "4c", 0.3403, 0.25, 0.4386], ["S", "8d", 0.1011, 0.4992, 0.4156]], "relaxed_in": "r²SCAN+rVV10", "starting_structure": "a guess, made by putting other elements into another crystal's structure, and relaxing or resizing it with learned potentials"}, "ground_state": {"method": "r²SCAN+rVV10", "program": "dft", "energy_above_hull_meV_per_atom": 12, "magnetic_order": "none"}, "notes_on_the_results": {"notes": ["Every transition is moved up by 0.65 eV, which makes the least direct gap 3.78 eV, as in HSE06. The band gap in HSE06 is 3.66 eV, and without phonons nothing is absorbed between the two.", "The transition across r²SCAN+rVV10's least direct gap, at a point near k = (0, 0, 0.47), is forbidden or nearly so: its Kane energy 2|p|²/m is under 0.01 eV. The first transition at that point whose mean Kane energy is 1 eV or more lies 1.03 eV higher.", "Direct absorption that is under 1 per μm, but can still matter in a thick piece, begins at the least direct gap of 3.78 eV.", "Some polarisation reaches 1 per μm at 4.07 eV, and at 4.48 eV all of them do, a spread of 0.41 eV. By axis, it is first reached at 4.48 eV along a, 4.07 eV along b and 4.39 eV along c.", "Up to 11 eV, the mean ε₂, smoothed by 0.1 eV, has a peak of 7.8 at 7.9 eV.", "The remaining notes are on the crystal's structure and ground state.", "The crystal lies 12 meV per atom above another structure of this formula, one built by analogy with a form of RbBiSiS₄, in space group P2_1/c."]}, "run_times": {"this_property": ["HSE06 single point with band energies (28 atoms, 8 k-points, bands at 3 k-points): 38 s on 16 vCPUs (Intel Xeon).", "r²SCAN+rVV10 single point with independent-particle optics (28 atoms, 36 k-points, 18-point k-mesh for the optics, 270 bands, k·p interpolation between the k-points): 2.0 min on 16 vCPUs (Intel Xeon).", "r²SCAN+rVV10 single point with independent-particle optics (28 atoms, 36 k-points, 1 k-point for the optics, 76 empty bands): 31 s on 16 vCPUs (Intel Xeon).", "Together these used 50 vCPU-minutes."]}}